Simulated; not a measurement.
{"formula": "Zr4CoCu", "space_group": "P4/mcc", "property": "relaxed structure and formation energy", "method": {"name": "r²SCAN", "program": "dft", "known_error": "On magnetic metals in our tests, it missed measured formation enthalpies by 0.08 eV per atom and volumes by 2% on average. Its competing phases and elements may have used any of our builds. Put on one zero, their energies agreed within 0.13 meV per atom in nine of ten, but about one magnetic run in fifty ended in another state."}, "notes": ["A learned potential took the relaxation's first steps, and DFT finished it. No distortion of lower symmetry was looked for, except any that an order of spins or orbitals brings, so the crystal may be unstable against one.", "The hull is built from a list of measured and predicted phases of these elements, in the same method. Most of those were relaxed by a learned potential and then loosely by DFT, which in a few left the potential's cell as it was.", "In our tests the cohesive energies of 22 transition metals missed by 0.4 eV per atom on average, and a compound carries its elements' errors in proportion.", "The states at the Fermi level are averaged over about 0.1 eV.", "The formation energy is relative to ω-Zr (lower in r²SCAN than its usual form), ferromagnetic fcc Co (lower in r²SCAN than its usual form) and fcc Cu.", "Our list of phases has no other structure of this formula, so none was compared.", "r²SCAN puts the magnetic metals Cr, Fe and Co too low in energy beside many of their compounds, so one that has been made can seem unstable, most of all where that element is among its competing phases. In our tests, the formation energies of CoSb, Co₂P, Zr₂Co, HfCo₂, FeGe, FeSi and Cr₃Si lay about 0.1 to 0.2 eV per atom above measured ones, but those of Pt's alloys with Cr or Fe (CrPt₃, FePt, FePt₃ and Fe₃Pt) lay about as far below."], "caution": "Some of these results are doubtful; see the notes after them.", "values": {"formation_energy_eV_per_atom": -0.141, "energy_above_hull_meV_per_atom": 29, "cohesive_energy_eV_per_atom": 5.37, "band_gap_eV": 0.0, "states_at_fermi_level_per_eV_per_atom": 0.96, "unenhanced_sommerfeld_coefficient_mJ_per_K2_per_mol_of_atoms": 2.26, "density_g_per_cm3": 7.21, "volume_Å3_per_atom": 18.71, "magnetic_order": "antiferromagnetic", "kind_of_order_is_decided_in_this_method": false, "net_moment_μB_per_formula_unit": 0.0, "dimensions_of_bonding": 3, "is_polar": false, "nearest_neighbours_Å": {"Co–Co": 2.68, "Cu–Cu": 2.68, "Zr–Co": 2.69}, "neighbours": {"Zr": "2 Co at 2.69 Å, 2 Cu at 2.83 Å and 11 Zr at 3.03 to 3.53 Å", "Co": "2 Co at 2.68 Å and 8 Zr at 2.69 Å", "Cu": "2 Cu at 2.68 Å and 8 Zr at 2.83 Å"}, "lowest_mixture_of_other_formulas": [{"formula": "Zr2Cu", "space_group": "I4/mmm", "share_of_atoms": 0.5, "formation_energy_eV_per_atom": -0.128, "structure_is_from": "the Materials Project"}, {"formula": "ZrCo", "space_group": "Pm-3m", "share_of_atoms": 0.333, "formation_energy_eV_per_atom": -0.318, "structure_is_from": "the Materials Project"}, {"formula": "Zr", "share_of_atoms": 0.167}], "energy_above_that_mixture_meV_per_atom": 29}, "structure": {"cell": {"a": 6.472, "c": 5.36}, "sites": [["Zr", "8m", 0.1564, 0.3257, 0], ["Co", "2a", 0, 0, 0.25], ["Cu", "2c", 0.5, 0.5, 0.25]], "relaxed_in": "r²SCAN", "before_relaxation": {"source": "a calculated one from the Alexandria database", "space_group": "P4/mcc", "cell": {"a": 6.534, "c": 5.318}, "sites": [["Zr", "8m", 0.1548, 0.3276, 0], ["Co", "2a", 0, 0, 0.25], ["Cu", "2c", 0.5, 0.5, 0.25]]}}, "notes_on_the_results": {"notes": ["The relaxed crystal is itself among the listed phases, one from Alexandria.", "The magnetic order is undecided, since the lowest states are too close to rank with confidence. DFT often gives a metal weak moments that the real one lacks, so this one's may not be real."]}, "run_times": {"relaxation_and_ground_state": ["The learned potential PET-OMat, first guess at the structure, which DFT may not use (12 atoms): 7 s on 4 vCPUs (Intel Xeon).", "r²SCAN single point, 8 runs (12 atoms): from 11 s (200 k-points, light settings) to 43 s (180 k-points, spin-polarised, light settings) on 4 vCPUs (AMD EPYC), summing to 3.0 min.", "r²SCAN single point, 8 runs (24 atoms, spin-polarised): from 22 s (90 k-points, light settings) to 99 s (192 k-points) on 16 vCPUs (AMD EPYC), summing to 6.0 min.", "r²SCAN relaxation (12 atoms, 160 k-points, 5 steps): 10 s on 16 vCPUs (AMD EPYC).", "r²SCAN single point with band energies (24 atoms, 192 k-points, bands at 78 k-points, spin-polarised): 99 s on 16 vCPUs (AMD EPYC).", "Together these used 2.3 vCPU-hours."]}}